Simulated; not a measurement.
{"formula": "Pb(SCN)2", "space_group": "C2/c", "property": "band gap under pressure", "method": {"name": "r²SCAN+rVV10, from cells of slightly less and more volume with the shape and atoms relaxed, at 0 K", "program": "dft", "known_error": "In our tests of r²SCAN on nine mostly stiff crystals without moments, the gap's dE/d ln V was on average 1.0 eV from the measured one and its dE/dP 7 meV per GPa, though a soft crystal's error per GPa can be many times that."}, "notes": ["Its molecules, chains or layers are only weakly bound to one another, so the modulus, and any slope per GPa, is rough.", "The slopes leave out spin–orbit coupling, which can change them.", "The remaining notes are on the crystal's structure and ground state.", "The gap in r²SCAN+rVV10 is typically 20 to 30% too narrow, by our tests.", "With spin–orbit coupling a gap in r²SCAN+rVV10 is usually too narrow, so it needn't be nearer the real one than the gap without."], "caution": "Some of these results are doubtful; see the notes after them.", "structure": {"cell": {"a": 9.692, "b": 6.537, "c": 8.105, "beta": 91.86}, "sites": [["Pb", "4e", 0, 0.0987, 0.25], ["C", "8f", 0.1191, 0.3643, 0.8973], ["N", "8f", 0.0568, 0.2215, 0.9438], ["S", "8f", 0.2063, 0.4422, 0.3309]], "relaxed_in": "r²SCAN+rVV10", "starting_structure": "a measured one from the Crystallography Open Database"}, "values": {"gap_slope_with_pressure_meV_per_GPa": -52.4, "gap_slope_with_log_volume_eV": 1.58, "least_direct_gap_slope_with_log_volume_eV": 0.77, "hydrostatic_bulk_modulus_GPa": 30.1}, "ground_state": {"method": "r²SCAN+rVV10", "program": "dft", "energy_above_hull_meV_per_atom": 250, "band_gap_eV": 2.85, "band_gap_with_spin_orbit_eV": 2.44, "magnetic_order": "none"}, "notes_on_the_results": {"notes": ["With 2% less and more volume (steps of 0.02 in ln V), and the shape and atoms relaxed, the pressure changes by +0.63 and −0.57 GPa, which is a bulk modulus of 30.1 GPa. Each 1% of volume changes a by 0.42%, b by 0.16% and c by 0.40%, and the angles too.", "The r²SCAN+rVV10 gap changes by −32 meV when squeezed and by +31 meV when stretched, so dE/d ln V is 1.58 eV and dE/dP is −52.4 meV per GPa.", "The least direct gap changes by −15 meV when squeezed and by +16 meV when stretched, so its dE/d ln V is 0.77 eV and its dE/dP is −25.7 meV per GPa.", "A slope of under 1 eV in the volume is within the method's error, so even its sign is unsure."]}, "run_times": {"this_property": ["r²SCAN+rVV10 relaxation in a fixed cell, 9 runs (14 atoms, 144 k-points): from 6 s (1 step) to 17 s (6 steps) on 16 vCPUs (AMD EPYC), summing to 1.9 min.", "r²SCAN+rVV10 single point with band energies, 3 runs (14 atoms, 48 k-points, bands at 63 k-points): 5 to 8 s each on 16 vCPUs (AMD EPYC), summing to 19 s.", "Together these used 35 vCPU-minutes."]}}